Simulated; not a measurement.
{"material": "amorphous SiO₂/largely crystalline HfO₂ with an oxide layer of 50% Sn and 50% Zr", "family": "dipole layers between amorphous silica and largely crystalline hafnia", "design": {"dopant": "Zr", "codopant": "Sn", "share": 50}, "added_cations_1e14_per_cm2": {"Sn": 3.63, "Zr": 3.63}, "method": "Learned potentials made this structure. NEP89 quenched the two films, and PET-MAD relaxed them, and then, with every mass set to 25 u, melted the middle of the stack at 5000 K, held it at 3200 K for 4.5 ps, cooled it to 1400 K in 9 ps and then to 100 K, and relaxed it. r²SCAN at 500 eV (PAW, Γ point, dipole correction) then relaxed it for up to 12 steps, towards 0.12 eV/Å. Atoms tagged 0 stayed where the potentials put them, and those tagged 2 moved as one body. The undoped stacks' and crystalline oxides' values were calculated beforehand in the DFT code, with the same PAW files. A threshold shift is the vacuum step of a blank, which is the same stack with a layer of HfO₂, less this stack's.", "check_against_measurements": "This method missed its check: for six elements, differences between mean shifts were 0.32 V off, where 0.25 was allowed and predicting no change gives 0.44. That supports a large change's direction, and not its size. The other quantities are unchecked. No measured shift was compared for Sn. No measured shift was compared for Zr.", "limits": "There is no silicon channel, gate metal or fixed charge, and the layer was put at the interface by hand. The potentials have no explicit long-range electrostatics. PET-MAD's energies favour large dipoles more than r²SCAN's do, so it probably exaggerates differences between layers. The slab's free faces can set its gap. The melt's height is fixed by an assumed volume for each oxide, which the added thickness mostly repeats.", "note": "This is one small glass. Its step scatters from glass to glass by 0.6 to 1.2 V, depending on the layer, so only the mean of many is a prediction. A state's shares are as the DFT code divides it among the atoms, and another division would give other shares.", "zero_of_the_shifts": "The blank only adds HfO₂ to HfO₂, which should shift nothing, yet its vacuum step lies 0.26 ± 0.05 V from that of the stack with no layer, for an unknown cause. So the zero of these shifts is unsure by about that much, and those from the blank were mostly more negative than the measured ones. This layer's mean shift is negative from the blank and positive from the stack with no layer, so the calculation doesn't show which way it moves a threshold.", "threshold_shift_of_all_cells_V": {"mean": -0.092, "standard_error": 0.066, "cells": 121, "mean_from_the_stack_with_no_layer": 0.193}, "r2SCAN": {"vacuum_step_hafnia_less_silica_eV": -2.115, "slab_gap_eV": 2.226, "highest_filled_state_shares": {"O": 0.93, "Si": 0.01, "Hf": 0.03, "Zr": 0.02, "Sn": 0.0}, "lowest_empty_state_shares": {"O": 0.53, "Si": 0.0, "Hf": 0.04, "Zr": 0.04, "Sn": 0.39}, "threshold_shift_V": 0.886, "largest_force_left_eV_per_angstrom": 0.162, "dopants": {"Sn": {"effective_coordination_number": 4.85, "oxygen_bond_angstrom": 2.04, "share_of_its_oxygens_on_Si": 0.17, "share_of_its_oxygens_on_Hf": 0.72}, "Zr": {"effective_coordination_number": 5.41, "oxygen_bond_angstrom": 2.094, "share_of_its_oxygens_on_Si": 0.29, "share_of_its_oxygens_on_Hf": 0.71}}, "Si_O_Si_bridges": 43, "oxygens_on_one_Si": 10, "O_O_bonds": 0}, "structure_from_the_learned_potentials": {"cell_angstrom": [10.5, 10.5, 29.0], "elements": "O Si O O Si Si O O O O O Si O Si O Si O O Si O O O O Si Si O Si O Si O Si O O O Si Si O O Si O O O Si O Si O Si Si Si O O O Si Si O O O Si O O O O O O O Si O O O O O O O O O Hf Hf O O O O O O O O Hf O O O O O O O Hf O O O O O O Hf Hf O O O O Hf O Hf Hf O O O Hf Hf O O O O Hf O O O Hf O Hf O O O Hf Hf Hf O Hf O Hf O Hf Hf Hf Hf O O Hf O O O O Zr O O Sn Zr Sn Sn O Zr O O O O Sn O O O O O Zr", "tags": "100000110010011000101101101111001010101110010001001100001110001000001010212211122222122112221212211112211111122111121221112122222222221111221111111111111111111111111111", "positions_angstrom": [[8.341, 9.758, 9.507], [5.124, 1.172, 6.097], [5.323, 3.706, 8.435], [8.865, 1.651, 5.8], [7.66, 2.62, 6.319], [10.136, 1.412, 6.77], [7.796, 0.61, 11.829], [4.045, 0.287, 10.188], [8.237, 4.099, 6.067], [4.528, 6.225, 8.441], [7.817, 7.935, 12.029], [8.641, 9.618, 7.927], [7.549, 8.554, 5.076], [4.778, 1.37, 11.077], [3.775, 2.566, 11.357], [0.167, 6.698, 8.461], [8.772, 8.165, 7.225], [3.753, 8.69, 8.902], [2.95, 10.03, 9.308], [9.89, 0.076, 7.649], [10.014, 4.205, 10.092], [5.33, 0.852, 12.493], [0.75, 8.021, 7.665], [9.629, 5.62, 10.784], [1.053, 9.933, 11.813], [2.434, 0.303, 7.961], [6.929, 6.896, 11.151], [8.024, 5.754, 10.655], [2.498, 3.385, 10.803], [3.196, 4.47, 9.808], [5.025, 7.752, 8.486], [9.002, 6.321, 5.257], [6.058, 1.847, 10.166], [10.246, 2.674, 7.799], [8.842, 0.27, 10.683], [6.013, 2.256, 8.632], [9.929, 9.883, 11.485], [3.163, 4.462, 7.038], [10.427, 2.773, 9.442], [1.693, 3.713, 12.167], [6.0, 5.993, 12.216], [3.552, 1.296, 5.717], [1.809, 5.321, 6.736], [1.314, 0.831, 12.591], [9.44, 5.14, 6.285], [1.423, 5.681, 8.289], [2.34, 0.419, 6.351], [0.328, 5.751, 13.843], [8.935, 7.883, 5.617], [7.305, 10.165, 7.203], [1.735, 9.771, 10.34], [10.457, 4.197, 14.181], [4.047, 4.688, 8.43], [1.264, 8.144, 6.116], [5.156, 1.198, 7.735], [0.493, 4.634, 6.015], [6.108, 7.591, 9.835], [6.836, 1.325, 12.918], [9.509, 1.619, 10.108], [9.471, 5.82, 7.763], [0.996, 1.225, 5.946], [10.416, 8.448, 5.212], [10.287, 5.906, 12.243], [2.024, 6.709, 5.869], [6.22, 2.295, 5.607], [6.49, 9.203, 6.154], [7.465, 2.416, 7.923], [5.609, 8.139, 7.01], [10.263, 6.918, 9.978], [2.268, 9.375, 5.829], [1.485, 2.528, 9.825], [5.518, 10.246, 5.42], [4.374, 5.068, 23.874], [5.412, 5.002, 20.261], [6.858, 10.317, 22.107], [8.333, 3.317, 23.494], [9.357, 6.818, 19.797], [5.506, 8.591, 20.254], [2.029, 8.822, 16.376], [1.608, 3.314, 22.108], [4.376, 8.566, 23.871], [6.855, 3.318, 22.111], [9.581, 3.326, 21.906], [4.376, 1.567, 23.871], [2.93, 4.966, 19.718], [5.743, 5.068, 22.401], [4.334, 10.319, 21.914], [5.543, 3.477, 18.099], [2.698, 6.967, 18.077], [1.608, 6.814, 22.11], [1.934, 1.562, 23.921], [9.628, 1.569, 23.86], [4.944, 4.168, 14.78], [0.495, 5.064, 22.393], [0.111, 4.949, 16.635], [7.188, 8.568, 23.922], [1.933, 5.062, 23.923], [0.185, 10.428, 18.292], [0.132, 1.55, 20.327], [8.167, 1.592, 19.433], [1.508, 1.55, 18.771], [0.498, 8.563, 22.391], [4.33, 6.819, 21.916], [8.182, 8.726, 19.92], [7.738, 10.101, 17.509], [0.24, 6.953, 18.331], [8.576, 0.467, 15.651], [4.7, 1.25, 16.396], [6.74, 8.455, 18.567], [0.498, 1.563, 22.39], [7.189, 1.566, 23.921], [2.934, 8.557, 19.994], [5.27, 9.933, 18.119], [9.326, 10.414, 19.786], [4.122, 3.284, 19.73], [1.934, 8.565, 23.922], [2.898, 1.546, 20.225], [6.857, 6.817, 22.112], [1.611, 10.314, 22.105], [1.343, 5.133, 18.13], [5.458, 6.735, 18.339], [2.94, 2.873, 18.039], [9.627, 5.069, 23.867], [9.346, 3.431, 19.741], [9.628, 8.566, 23.862], [8.334, 6.815, 23.495], [4.328, 3.322, 21.916], [9.581, 6.818, 21.906], [7.186, 5.067, 23.924], [3.079, 3.313, 23.5], [8.334, 10.315, 23.492], [5.746, 1.566, 22.4], [9.584, 10.318, 21.906], [3.081, 10.313, 23.497], [0.188, 8.633, 20.259], [9.149, 3.783, 15.986], [0.385, 3.186, 18.416], [3.994, 6.719, 19.743], [3.08, 6.813, 23.5], [5.746, 8.567, 22.399], [4.106, 10.285, 19.858], [4.469, 8.162, 15.725], [0.181, 5.106, 20.135], [3.879, 3.257, 16.131], [1.862, 6.172, 14.232], [7.787, 4.766, 15.004], [1.047, 8.636, 12.748], [9.835, 6.851, 14.466], [9.533, 8.28, 13.119], [7.133, 0.758, 14.383], [8.137, 5.098, 20.232], [6.786, 5.127, 18.667], [1.081, 2.497, 13.702], [2.816, 6.96, 15.811], [6.429, 4.623, 13.599], [7.695, 2.13, 16.618], [1.445, 8.608, 18.534], [9.276, 9.533, 14.569], [2.77, 10.443, 18.207], [2.915, 5.05, 16.575], [7.936, 6.826, 18.267], [3.871, 9.914, 16.5], [9.924, 1.93, 15.194], [5.451, 1.484, 19.992], [6.985, 2.929, 12.778], [2.468, 2.454, 15.04], [8.394, 4.077, 17.983], [6.541, 1.407, 18.002]]}, "structure_after_r2SCAN": {"cell_angstrom": [10.5, 10.5, 29.0], "elements": "O Si O O Si Si O O O O O Si O Si O Si O O Si O O O O Si Si O Si O Si O Si O O O Si Si O O Si O O O Si O Si O Si Si Si O O O Si Si O O O Si O O O O O O O Si O O O O O O O O O Hf Hf O O O O O O O O Hf O O O O O O O Hf O O O O O O Hf Hf O O O O Hf O Hf Hf O O O Hf Hf O O O O Hf O O O Hf O Hf O O O Hf Hf Hf O Hf O Hf O Hf Hf Hf Hf O O Hf O O O O Zr O O Sn Zr Sn Sn O Zr O O O O Sn O O O O O Zr", "tags": "100000110010011000101101101111001010101110010001001100001110001000001010212211122222122112221212211112211111122111121221112122222222221111221111111111111111111111111111", "positions_angstrom": [[8.33, 9.756, 9.5], [5.124, 1.172, 6.097], [5.323, 3.706, 8.435], [8.865, 1.651, 5.8], [7.66, 2.62, 6.319], [10.136, 1.412, 6.77], [7.767, 0.55, 11.806], [3.945, 0.33, 10.188], [8.237, 4.099, 6.067], [4.528, 6.225, 8.441], [7.756, 7.926, 11.945], [8.641, 9.618, 7.927], [7.549, 8.554, 5.076], [4.727, 1.382, 11.059], [3.755, 2.602, 11.372], [0.167, 6.698, 8.461], [8.772, 8.165, 7.225], [3.753, 8.69, 8.902], [2.925, 10.006, 9.287], [9.89, 0.076, 7.649], [9.964, 4.211, 10.063], [5.266, 0.797, 12.454], [0.75, 8.021, 7.665], [9.52, 5.642, 10.684], [1.05, 9.876, 11.747], [2.434, 0.303, 7.961], [6.876, 6.925, 11.027], [7.927, 5.767, 10.486], [2.482, 3.394, 10.759], [3.188, 4.48, 9.792], [5.025, 7.752, 8.486], [9.002, 6.321, 5.257], [6.026, 1.838, 10.166], [10.246, 2.674, 7.799], [8.825, 0.266, 10.663], [6.013, 2.256, 8.632], [9.923, 9.88, 11.451], [3.163, 4.462, 7.038], [10.409, 2.78, 9.43], [1.61, 3.759, 12.06], [5.881, 6.012, 11.991], [3.552, 1.296, 5.717], [1.809, 5.321, 6.736], [1.355, 0.794, 12.463], [9.44, 5.14, 6.285], [1.423, 5.681, 8.289], [2.34, 0.419, 6.351], [0.109, 5.725, 13.722], [8.935, 7.883, 5.617], [7.305, 10.165, 7.203], [1.699, 9.666, 10.279], [10.152, 4.151, 13.822], [4.047, 4.688, 8.43], [1.264, 8.144, 6.116], [5.156, 1.198, 7.735], [0.493, 4.634, 6.015], [6.112, 7.679, 9.76], [6.779, 1.222, 12.899], [9.499, 1.633, 10.136], [9.471, 5.82, 7.763], [0.996, 1.225, 5.946], [10.416, 8.448, 5.212], [10.056, 5.998, 12.159], [2.024, 6.709, 5.869], [6.22, 2.295, 5.607], [6.49, 9.203, 6.154], [7.465, 2.416, 7.923], [5.609, 8.139, 7.01], [10.21, 6.947, 9.947], [2.268, 9.375, 5.829], [1.472, 2.529, 9.789], [5.518, 10.246, 5.42], [3.873, 5.304, 23.239], [4.963, 5.228, 19.631], [6.357, 10.552, 21.472], [7.832, 3.553, 22.858], [8.886, 7.042, 19.166], [4.968, 8.794, 19.663], [1.702, 9.04, 15.788], [1.107, 3.55, 21.473], [3.875, 8.802, 23.236], [6.354, 3.554, 21.476], [9.08, 3.561, 21.271], [3.875, 1.802, 23.236], [2.498, 5.276, 19.256], [5.242, 5.304, 21.766], [3.833, 10.555, 21.279], [5.05, 3.685, 17.477], [2.206, 7.193, 17.508], [1.108, 7.049, 21.475], [1.433, 1.798, 23.286], [9.127, 1.805, 23.225], [4.696, 4.242, 14.282], [-0.006, 5.3, 21.758], [0.013, 5.109, 16.026], [6.687, 8.804, 23.287], [1.432, 5.297, 23.288], [-0.419, 10.686, 17.501], [-0.316, 1.731, 19.664], [7.657, 1.872, 19.003], [0.969, 1.815, 18.079], [-0.003, 8.799, 21.756], [3.829, 7.055, 21.28], [7.688, 8.864, 19.473], [7.402, 10.312, 17.336], [-0.221, 7.169, 17.731], [8.593, 0.485, 15.585], [4.417, 1.519, 15.973], [6.269, 8.68, 18.074], [-0.002, 1.799, 21.755], [6.688, 1.802, 23.286], [2.424, 8.855, 19.312], [4.81, 10.134, 17.542], [8.775, 10.612, 19.139], [3.62, 3.542, 19.156], [1.433, 8.801, 23.286], [2.397, 1.801, 19.56], [6.356, 7.052, 21.476], [1.11, 10.55, 21.47], [1.037, 5.348, 17.619], [4.981, 6.981, 17.732], [2.286, 3.339, 17.554], [9.126, 5.305, 23.232], [8.809, 3.645, 19.144], [9.128, 8.801, 23.227], [7.833, 7.051, 22.86], [3.828, 3.558, 21.281], [9.08, 7.054, 21.271], [6.686, 5.302, 23.289], [2.578, 3.549, 22.865], [7.834, 10.551, 22.856], [5.245, 1.802, 21.764], [9.083, 10.553, 21.271], [2.58, 10.549, 22.862], [-0.295, 8.944, 19.576], [8.985, 3.823, 15.645], [-0.357, 3.268, 17.626], [3.53, 7.026, 19.152], [2.579, 7.049, 22.865], [5.246, 8.803, 21.764], [3.577, 10.577, 19.224], [4.149, 8.476, 15.135], [-0.258, 5.262, 19.479], [3.626, 3.553, 15.711], [1.687, 6.124, 13.858], [7.591, 4.87, 14.715], [1.02, 8.62, 12.736], [9.72, 6.894, 14.392], [9.456, 8.291, 13.036], [7.051, 0.588, 14.334], [7.66, 5.358, 19.648], [6.31, 5.401, 18.055], [0.876, 2.48, 13.459], [2.565, 7.204, 15.269], [6.32, 4.6, 13.286], [7.518, 2.24, 16.255], [0.944, 8.833, 17.842], [9.247, 9.542, 14.518], [2.276, 10.769, 17.531], [2.824, 5.363, 16.133], [7.467, 7.094, 17.664], [3.48, 10.21, 15.897], [9.808, 1.951, 14.943], [4.951, 1.736, 19.388], [6.967, 2.826, 12.748], [2.196, 2.498, 14.845], [7.898, 4.382, 17.424], [6.116, 1.64, 17.441]]}, "run_times": ["melt and quench of 2 cells with the learned potential PET-MAD, 64 runs (168 atoms): 2,034 to 7,077 s each on 4 vCPUs (AMD EPYC, Intel Xeon).", "r²SCAN relaxation, 127 runs (168 atoms): 129 to 1,223 s each on 16 vCPUs (AMD EPYC, Intel Xeon).", "HSE06 single point, 4 runs (168 atoms): 592 to 696 s each on 16 vCPUs (AMD EPYC, Intel Xeon)."]}